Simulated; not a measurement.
{"formula": "Cs2Mg2BiSb", "space_group": "P4mm", "property": "electric field gradients and quadrupole couplings", "method": {"name": "r²SCAN+rVV10", "program": "dft", "known_error": "In our tests on 74 crystals, 83 quadrupole couplings of various elements lay typically 10% from the measured ones, and within 25% four times in five, though small ones can be far off."}, "notes": ["The gradients are for atoms at rest. Vzz is the tensor's principal value of largest size. A coupling is the size of eQVzz/h, for the isotope's tabulated quadrupole moment Q (Stone, IAEA, INDC(NDS)-0833, 2021, and for Bi arXiv:2503.19488). A site's number counts its element's sites in the structure's order. The gradients are calculated with harder PAW data than usual, which can change the gradients at elements other than Bi by about a tenth.", "Spin–orbit coupling is left out, which can move the gradients at and beside Bi and Sb. In our tests it moved some heavy elements' by next to nothing, and Bi's in Bi₂Se₃ by over half.", "The remaining notes are on the crystal's structure and ground state.", "The ground state's two gaps alone don't show whether spin–orbit coupling has inverted the bands.", "Without spin–orbit coupling, the gap in r²SCAN+rVV10 of a compound of Pb, Bi or Po can be far wider than the real one, as it is in PbTe and Bi₂Te₃.", "With spin–orbit coupling a gap in r²SCAN+rVV10 is usually too narrow, unless the bands are inverted, so it needn't be nearer the real one than the gap without."], "values": {"sites": {"Cs1": {"Vzz_1e21_V_per_m2": 0.98, "asymmetry": 0.0, "isotope": "133Cs", "quadrupole_coupling_size_MHz": 0.081, "highest_NQR_line_MHz": 0.017}, "Cs2": {"Vzz_1e21_V_per_m2": -0.101, "asymmetry": 0.0, "isotope": "133Cs", "quadrupole_coupling_size_MHz": 0.0084, "highest_NQR_line_MHz": 0.0018}, "Mg": {"Vzz_1e21_V_per_m2": 0.35, "asymmetry": 0.4, "isotope": "25Mg", "quadrupole_coupling_size_MHz": 1.68, "highest_NQR_line_MHz": 0.489}, "Bi": {"Vzz_1e21_V_per_m2": 4.62, "asymmetry": 0.0, "Vzz_axis": "along c", "isotope": "209Bi", "quadrupole_coupling_size_MHz": 47.2, "highest_NQR_line_MHz": 7.86}, "Sb": {"Vzz_1e21_V_per_m2": -0.91, "asymmetry": 0.0, "isotope": "121Sb", "quadrupole_coupling_size_MHz": 12.0, "highest_NQR_line_MHz": 3.6}}}, "structure": {"cell": {"a": 4.952, "c": 8.952}, "sites": [["Cs", "1a", 0, 0, 0], ["Cs", "1b", 0.5, 0.5, 0.2835], ["Mg", "2c", 0.5, 0, 0.6463], ["Bi", "1a", 0, 0, 0.46], ["Sb", "1b", 0.5, 0.5, 0.8235]], "relaxed_in": "r²SCAN+rVV10", "starting_structure": "a calculated one from the Open Quantum Materials Database"}, "ground_state": {"method": "r²SCAN+rVV10", "program": "dft", "energy_above_hull_meV_per_atom": 1, "magnetic_order": "none"}, "notes_on_the_results": {"notes": ["By Löwdin's projections, Bi's p orbital along the axis of Vzz holds 1.50 electrons, and the two across it 1.48 each on average. These counts move charge from anions to cations, so they compare only between sites with like neighbours, and to about 0.03 electron. In our tests an imbalance of under 0.2 electron followed the gradient poorly."]}, "run_times": {"this_property": ["r²SCAN+rVV10 single point with electric field gradients (6 atoms, 192 k-points, 800 eV cutoff): 31 s on 4 vCPUs (Intel Xeon).", "r²SCAN+rVV10 single point (6 atoms, 192 k-points): 26 s on 4 vCPUs (Intel Xeon).", "Together these used 3.8 vCPU-minutes."]}}